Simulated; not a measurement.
{"formula": "RbPuS4", "space_group": "P4/nbm", "property": "relaxed structure and formation energy", "method": {"name": "r²SCAN", "program": "dft", "known_error": "On compounds of Pa to Cm in our tests, with or without rVV10, it missed over 50 measured formation enthalpies by 0.07 to 0.08 eV per atom and 147 volumes by 2.2% on average."}, "notes": ["A learned potential took the relaxation's first steps, and DFT finished it. No distortion of lower symmetry was looked for, except any that an order of spins or orbitals brings, so the crystal may be unstable against one.", "The values with spin–orbit coupling rest on a further run, with no atom moved and the spins started along c. All the others leave it out. With Pa to Cm we haven't tested the coupling's effect on the formation energy against measurement, and it can differ much between functionals and between programs.", "The hull is built from a list of measured and predicted phases of these elements, in the same method. Most of those were relaxed by a learned potential and then loosely by DFT, which in a few left the potential's cell as it was.", "In our tests the cohesive energies of Th to Cm missed by up to 1 eV per atom.", "The density takes Pu's mass number as 244.", "Our list of phases has no other structure of this formula, so none was compared.", "A partly filled 5f shell has several states in r²SCAN, and a calculation can end in one that is up to 0.1 eV per atom above the lowest, with another gap and another ranking of the magnetic orders.", "The moments on plutonium are the spins alone, without the orbital moment, which opposes the spin and is usually as large or larger. The real moments on plutonium, and their order, may be quite different, or they may vanish. With five 5f electrons plutonium's real moment is about 1 μB at most, and with six it is zero, so a larger spin here doesn't mean a larger real moment.", "Plutonium has no stable isotope, so this crystal is radioactive.", "Its two gaps alone don't show whether spin–orbit coupling has inverted the bands.", "With spin–orbit coupling a gap in r²SCAN is usually too narrow, unless the bands are inverted, so it needn't be nearer the real one than the gap without.", "r²SCAN can choose the wrong magnetic order, or give one to a crystal that really has none."], "caution": "Some of these results are doubtful; see the notes after them.", "values": {"formation_energy_eV_per_atom": -1.33, "energy_above_hull_meV_per_atom": 54, "cohesive_energy_eV_per_atom": 3.96, "band_gap_eV": 0.41, "gap_is_direct": false, "least_direct_gap_eV": 0.45, "density_g_per_cm3": 5.03, "volume_Å3_per_atom": 25.18, "magnetic_order": "ferromagnetic", "kind_of_order_is_decided_in_this_method": false, "net_moment_μB_per_formula_unit": 5.0, "formation_energy_with_spin_orbit_eV_per_atom": -1.314, "band_gap_with_spin_orbit_eV": 0.25, "dimensions_of_bonding": 3, "is_polar": false, "nearest_neighbours_Å": {"S–S": 2.11, "Pu–S": 2.91, "Rb–S": 3.46}, "neighbours": {"Rb": "8 S at 3.46 Å", "Pu": "8 S at 2.91 Å [PuS₈ square antiprism]", "S": "1 S at 2.11 Å, 2 Pu at 2.91 Å and 2 Rb at 3.46 Å"}, "lowest_mixture_of_other_formulas": [{"formula": "RbPu2S6", "space_group": "Immm", "share_of_atoms": 0.75, "formation_energy_eV_per_atom": -1.572, "structure_is_by_analogy": true}, {"formula": "Rb2S5", "space_group": "P2_12_12_1", "share_of_atoms": 0.146, "formation_energy_eV_per_atom": -0.722, "structure_is_from": "the Materials Project"}, {"formula": "Rb2S3", "space_group": "Cmc2_1", "share_of_atoms": 0.104, "formation_energy_eV_per_atom": -0.955, "structure_is_from": "the Materials Project"}], "energy_above_that_mixture_meV_per_atom": 54}, "structure": {"origin_choice": 2, "cell": {"a": 6.031, "c": 8.307}, "sites": [["Rb", "2a", 0.25, 0.25, 0], ["Pu", "2b", 0.25, 0.25, 0.5], ["S", "8m", 0.1266, 0.8734, 0.3007]], "relaxed_in": "r²SCAN", "before_relaxation": {"source": "a calculated one from the Alexandria database", "space_group": "P4/nbm", "origin_choice": 2, "cell": {"a": 5.982, "c": 8.347}, "sites": [["Rb", "2a", 0.25, 0.25, 0], ["Pu", "2b", 0.25, 0.25, 0.5], ["S", "8m", 0.1248, 0.8752, 0.3044]]}}, "notes_on_the_results": {"notes": ["Opposed spins lay about as low or lower in the rougher runs, and that order may not have been relaxed in the structure by which parallel spins then gained, so the kind of order isn't decided.", "Through its 8 S, Pu shares edges with 4 Pu. That count leaves out Rb.", "The formation energy is relative to bcc Rb, distorted δ-Pu (not its usual form, antiferromagnetic in r²SCAN, unlike the real metal) and orthorhombic S₈.", "A distortion to a lower symmetry shifts atoms by up to 0.01 Å, which is averaged out in the structure that is given.", "The band gap is indirect, from a point near k = (0.19, 0, 0.5) to a point near k = (0.37, 0, 0.5). At their nearest, the two edges' k-points lie 0.19 Å⁻¹ apart. Both edges of the gap belong to the majority spin. The least direct gap within one spin lies at a point near k = (0.27, 0, 0.47). r²SCAN puts the filled 5f levels of plutonium too high and the empty ones too low, so the real gap may be much wider than r²SCAN's. Here k is in the reciprocal axes of the conventional cell.", "A run with spin–orbit coupling can settle in several states, so it was started both afresh and from the saved density of a run without the coupling. The two ended 4 meV per Pu atom apart, which is too close to rank. The values with the coupling are those of the start from the density, and the fresh start had a gap of 0.17 eV. These starts can't rule out a still lower state. Each run that read the density was on the DFT code, and its time includes a repeat of the run that saved it."]}, "run_times": {"relaxation_and_ground_state": ["The learned potential PET-OMat, first guess at the structure, which DFT may not use (12 atoms): 8 s on 4 vCPUs (AMD EPYC).", "r²SCAN single point, 5 runs (12 atoms, spin-polarised): from 24 s (36 k-points) to 55 s (128 k-points, light settings) on 4 vCPUs (Intel Xeon), summing to 3.5 min.", "r²SCAN single point, 19 runs (spin-polarised): from 18 s (24 atoms, 64 k-points, light settings) to 13 min (24 atoms, 72 k-points) on 16 vCPUs, summing to 70 min.", "r²SCAN relaxation, 13 runs (spin-polarised): from 66 s (12 atoms, 64 k-points, 6 steps) to 15 min (24 atoms, 36 k-points, 6 steps) on 16 vCPUs, summing to 96 min.", "r²SCAN relaxation (24 atoms, 144 k-points, spin-polarised, 2 steps): 5.5 min on 32 vCPUs (Intel Xeon).", "r²SCAN single point with band energies, 3 runs (12 atoms, spin-polarised): from 33 s (36 k-points, bands at 22 k-points) to 1.8 min (120 k-points, bands at 72 k-points) on 16 vCPUs, summing to 3.1 min.", "r²SCAN+SOC single point with band energies, 2 runs (12 atoms, 36 k-points): 2.0 min (bands at 22 k-points) and 3.5 min (with a search for the band edges over many further k-points) on 16 vCPUs.", "r²SCAN+SOC single point with band energies, 2 runs (12 atoms, 36 k-points): 11 min (bands at 22 k-points) and 31 min (with a search for the band edges over many further k-points) on 4 vCPUs (Intel Xeon).", "Together these used 53 vCPU-hours."]}}